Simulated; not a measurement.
{"material": "amorphous La₅₁Al₃₄Zr₁₅ oxynitride with 16% N", "nominal_atomic_percent": {"Al": 13.83, "La": 20.75, "N": 9.49, "O": 49.83, "Zr": 6.1}, "how_its_cells_were_made": "The learned potential PET-MAD-S 1.6 cooled 6 melts of about 98 atoms (starting temperature 3600 to 4300 K) at 79 to 95 K/ps, with its pressure corrected to DFT's, to 45% of their starting temperature, and then to 300 K in a few ps. VASP, in r²SCAN+rVV10 without spin, then relaxed each glass's atoms and volume at 0 K. Springs kept the hot anions from pairing. So fast a quench leaves more disorder than a real glass has, and the composition may really crystallise or unmix.", "cell": "Number 1 of 6. One cell's values scatter about the glass's.", "atoms_in_the_cell": {"Al": 13, "La": 20, "N": 9, "O": 48, "Zr": 6}, "structure": {"method": "A learned potential's quench, last relaxed in r²SCAN+rVV10 by our DFT code.", "cubic_cell_side_angstrom": 11.441, "positions_angstrom": {"Al": [[2.18, 10.42, 2.38], [6.95, 7.33, 8.41], [10.12, 7.29, 9.97], [1.55, 4.71, 2.62], [2.4, 0.28, 5.13], [1.37, 3.0, 5.24], [6.07, 3.23, 0.1], [10.04, 5.27, 1.24], [10.24, 1.79, 4.93], [6.27, 10.16, 9.62], [4.17, 7.06, 7.17], [9.76, 3.51, 6.85], [7.35, 1.6, 5.81]], "La": [[2.64, 7.69, 4.49], [8.11, 3.55, 2.99], [3.42, 11.06, 10.83], [6.84, 1.79, 8.87], [1.28, 1.43, 8.41], [10.67, 6.23, 4.19], [10.32, 3.65, 10.14], [4.79, 4.15, 6.0], [3.06, 3.71, 10.78], [1.29, 7.64, 1.07], [11.43, 9.78, 5.29], [1.53, 8.79, 8.49], [5.26, 9.15, 2.2], [4.86, 5.39, 2.44], [1.41, 5.3, 7.47], [0.15, 1.83, 1.72], [4.69, 1.55, 3.04], [10.7, 10.72, 10.95], [5.24, 10.4, 6.51], [8.07, 10.76, 3.8]], "N": [[6.22, 6.79, 10.0], [10.27, 5.22, 6.65], [7.64, 11.37, 6.58], [5.76, 9.96, 11.33], [8.06, 10.94, 9.75], [8.77, 7.71, 8.67], [9.47, 6.05, 11.14], [3.24, 6.57, 8.7], [6.01, 6.77, 6.86]], "O": [[2.02, 10.32, 4.12], [6.56, 9.11, 8.22], [11.4, 6.87, 8.79], [0.55, 7.57, 6.21], [4.27, 3.65, 3.93], [6.93, 4.56, 0.88], [10.46, 9.61, 7.5], [6.47, 7.27, 1.59], [10.2, 2.57, 3.4], [0.84, 10.8, 1.34], [3.28, 6.01, 6.04], [2.85, 8.72, 10.57], [11.18, 1.57, 10.76], [1.27, 10.81, 9.53], [2.62, 6.06, 2.8], [7.01, 1.56, 4.08], [1.06, 3.81, 9.28], [6.71, 5.19, 4.29], [8.9, 7.65, 5.39], [9.1, 2.88, 8.36], [3.52, 5.96, 0.27], [6.4, 11.21, 2.26], [4.13, 0.43, 5.12], [2.91, 8.82, 2.16], [0.35, 8.07, 3.41], [2.93, 1.64, 9.91], [0.98, 4.41, 4.27], [3.57, 8.69, 6.77], [0.21, 5.63, 1.83], [9.92, 3.54, 0.99], [10.14, 0.1, 4.65], [1.56, 11.23, 6.59], [5.17, 11.31, 8.83], [11.12, 8.46, 10.85], [1.81, 3.4, 1.49], [8.8, 2.63, 5.63], [5.46, 3.39, 9.93], [3.5, 11.41, 1.8], [6.2, 2.47, 6.77], [9.07, 5.64, 2.65], [4.92, 7.28, 3.95], [9.05, 10.92, 1.39], [1.64, 1.6, 4.23], [4.72, 3.08, 1.18], [11.27, 2.53, 6.19], [7.13, 1.83, 0.05], [2.46, 3.22, 6.59], [6.54, 9.23, 4.52]], "Zr": [[10.04, 7.17, 7.12], [4.18, 7.18, 10.34], [7.35, 11.32, 0.45], [8.52, 10.04, 7.93], [6.75, 7.12, 4.97], [7.4, 6.38, 0.11]]}}, "density": {"method": "The volume that VASP's r²SCAN+rVV10 gave after the learned potential's quench.", "known_error": "It was 4% from the measured density (root mean square) in 45 oxide glasses and dense films.", "g_per_cm3": 5.07}, "thermal_conductivity": {"method": "Calculated by the harmonic theory of Allen and Feldman, in r²SCAN+rVV10 without spin, by our plane-wave PAW DFT code. That relaxed the cell's atoms again at its volume, to 0.003 eV/Å, and found its force constants by perturbation theory, at 500 eV and Γ. They were interpolated to 4×4×4 wavevectors, with the long-ranged forces of the Born charges. A mode's diffusivity sums its couplings to the others by the heat flux, and we gave that sum's delta function a Gaussian's standard deviation of 1 meV, which is four spacings of the lower half of the modes. The modes have Bose–Einstein statistics, and the structure is frozen at every temperature. Anharmonicity, the long free paths of sound waves, any electrons' heat and a film's interfaces are left out.", "known_error": "It usually reads low, and it failed its check on films. For about 55 bulk oxide glasses at room temperature, it gave a median 0.8 of the measured value, and 0.65 to 1.1 for eight in ten. About a quarter of those were measured as diffusivities, which we multiplied by our own heat capacities. For 19 oxide and nitride films the median was 0.8 too, but that range was 0.5 to 1.6, and it predicted the changes between one laboratory's films no better than assuming none. In–Zn and In–Ga–Zn oxides read 0.45 to 0.75, and no oxide of Hf or Zr could be checked. Other temperatures are nearly unchecked, and the cold values can be much lower still, as Si₃N₄'s was at 100 K.", "at_300_k_w_per_m_k": 0.693, "along_x_y_and_z_at_300_k_w_per_m_k": [0.686, 0.708, 0.686], "by_temperature_w_per_m_k": {"100 K": 0.362, "150 K": 0.493, "200 K": 0.586, "250 K": 0.649, "300 K": 0.693, "400 K": 0.748, "500 K": 0.778, "600 K": 0.796}}, "dielectric_response": {"method": "Perturbation theory in r²SCAN+rVV10 by our DFT code, on a shifted 2×2×2 mesh, with the ions' part from the harmonic modes at Γ. One soft mode can dominate that part in a cell.", "known_error": "These weren't themselves checked against measurements. In 356 oxide cells both constants were a median 2% above those of a method in VASP, whose static constant erred by about 25% against measured oxides. That one was 1.6 to 1.8 times too high for five of nine films with much La or Zr, and only 0.4 to 0.6 of the four highest measured constants, those of Nb₂O₅, SrTa₂O₆, LaLuO₃ and a bismuth borate.", "electronic_dielectric_constant": 4.03, "static_dielectric_constant": 18.9, "mean_born_charges_e": {"Al": 2.58, "La": 4.06, "N": -2.71, "O": -2.39, "Zr": 4.1}}, "run_times": ["r²SCAN+rVV10 relaxation, perturbation theory with a field and Allen–Feldman sums in our DFT code (96 atoms): 532 s on 16 vCPUs (AMD EPYC)."]}